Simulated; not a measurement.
{"formula": "MnSbSe2Br", "space_group": "Pnma", "property": "relaxed structure and formation energy", "method": {"name": "r²SCAN+rVV10", "program": "dft", "known_error": "On compounds with a large volume per atom in our tests, it missed measured formation enthalpies by 0.06 eV per atom and volumes by 1.7% on average. Its competing phases and elements may have used any of our builds. Put on one zero, their energies agreed within 0.13 meV per atom in nine of ten, but about one magnetic run in fifty ended in another state."}, "notes": ["The values with spin–orbit coupling rest on a further run, with no atom moved and the spins started along c. All the others leave it out.", "The hull is built from a list of measured and predicted phases of these elements, in the same method. Most of those were relaxed by a learned potential and then loosely by DFT, which in a few left the potential's cell as it was.", "In our tests the cohesive energies of 22 transition metals missed by 0.4 eV per atom on average, and a compound carries its elements' errors in proportion.", "A label such as Se1 counts that element's sites, in the structure's order.", "Its gap is called direct or indirect in the zone of the magnetic cell, which is twice as large as the crystal's primitive cell and folds its bands.", "Without a U, the gap in r²SCAN+rVV10 of a compound with moments on an open d shell can be several times too narrow.", "r²SCAN+rVV10 can choose the wrong magnetic order, or give one to a crystal that really has none."], "structure": {"cell": {"a": 9.896, "b": 3.964, "c": 12.817}, "sites": [["Mn", "4c", 0.0032, 0.25, 0.2359], ["Sb", "4c", 0.3124, 0.25, 0.9621], ["Se", "4c", 0.0558, 0.25, 0.6168], ["Se", "4c", 0.2463, 0.25, 0.3219], ["Br", "4c", 0.4338, 0.25, 0.6108]], "relaxed_in": "r²SCAN+rVV10", "before_relaxation": {"source": "a measured one from the Crystallography Open Database", "space_group": "Pnma", "cell": {"a": 10.005, "b": 3.972, "c": 12.871}, "sites": [["Mn", "4c", 0.0075, 0.25, 0.2343], ["Sb", "4c", 0.3135, 0.25, 0.9607], ["Se", "4c", 0.053, 0.25, 0.6171], ["Se", "4c", 0.249, 0.25, 0.324], ["Br", "4c", 0.4289, 0.25, 0.609]]}}, "values": {"formation_energy_eV_per_atom": -0.713, "energy_above_hull_meV_per_atom": 0, "cohesive_energy_eV_per_atom": 3.34, "band_gap_eV": 1.49, "gap_is_direct": false, "least_direct_gap_eV": 1.7, "density_g_per_cm3": 5.48, "volume_Å3_per_atom": 25.14, "magnetic_order": "antiferromagnetic", "kind_of_order_is_decided_in_this_method": true, "net_moment_μB_per_formula_unit": 0.0, "formation_energy_with_spin_orbit_eV_per_atom": -0.707, "band_gap_with_spin_orbit_eV": 1.4, "dimensions_of_bonding": 3, "is_polar": false, "nearest_neighbours_Å": {"Sb–Se": 2.61, "Mn–Br": 2.62, "Mn–Se": 2.65}, "neighbours": {"Mn": "2 Br at 2.62 Å and 4 Se (2 at 2.65 and 2 at 2.80 Å) [MnBr₂Se₄ octahedron, angles 85 to 98°]", "Sb": "5 Se (1 at 2.61, 2 at 2.74 and 2 at 3.09 Å)", "Se1": "3 Sb (1 at 2.61 and 2 at 3.09 Å) and 2 Mn at 2.80 Å", "Se2": "2 Mn at 2.65 Å and 2 Sb at 2.74 Å", "Br": "2 Mn at 2.62 Å (98° apart)"}, "shortest_distances_of_other_pairs_Å": {"Mn–Sb": 3.96, "Mn–Mn": 3.96, "Sb–Sb": 3.96}, "lowest_mixture_of_other_formulas": [{"formula": "MnSb2Se4", "space_group": "C2/m", "share_of_atoms": 0.7, "formation_energy_eV_per_atom": -0.474, "structure_is_from": "the Materials Project"}, {"formula": "MnBr2", "space_group": "P-3m1", "share_of_atoms": 0.3, "formation_energy_eV_per_atom": -1.219, "structure_is_from": "the Materials Project"}], "energy_above_that_mixture_meV_per_atom": -15}, "measured": ["Measured at an unlisted temperature: a = 10.005 Å, b = 3.972 Å and c = 12.871 Å (Doussier et al., Solid State Sciences 8, 652, 2006; COD 1528451). The relaxed volume is 1.7% smaller. In the measured cell, the relaxed fractional coordinates put every atom within 0.06 Å of its measured place.", "Measured: volume 25.57 Å³/atom (diffraction)."], "notes_on_the_results": {"notes": ["DFT reaches this structure both by itself and after a learned potential has taken the relaxation's first steps. No distortion of lower symmetry was looked for, except any that an order of spins or orbitals brings, so the crystal may be unstable against one.", "Through its 4 Se and 2 Br, Mn shares edges with 2 Mn and 3 Sb, and corners with 2 Mn (Mn–Se–Mn 139°) and 4 Sb. Through its 5 Se, Sb shares edges with 3 Mn and 4 Sb, and corners with 4 Mn.", "The strongest bonds, judged by their lengths, form a three-dimensional network, which would be layers without the Sb–Se bonds of 3.09 Å or more.", "The formation energy is relative to antiferromagnetic δ-Mn (lower in r²SCAN+rVV10 than its usual form), rhombohedral Sb, trigonal Se and solid Br₂.", "Learned potentials relaxed some other structures of this formula and put them higher, and DFT didn't calculate them. The nearest is in space group Pbam, and is estimated to lie about 160 meV per atom higher.", "The relaxed crystal is itself among the listed phases, one from the Materials Project, and the Materials Project or the COD lists a sample in its space group."]}, "run_times": {"relaxation_and_ground_state": ["r²SCAN+rVV10 single point, 7 runs (20 atoms, spin-polarised): from 25 s to 36 s (both of those: 20 k-points, light settings) on 4 vCPUs (AMD EPYC), summing to 3.6 min.", "r²SCAN+rVV10 single point, 9 runs (spin-polarised, light settings): from 10 s (20 atoms, 20 k-points) to 18 s (40 atoms, 10 k-points) on 16 vCPUs (AMD EPYC), summing to 2.1 min.", "r²SCAN+rVV10 relaxation, 6 runs (spin-polarised): from 23 s (20 atoms, 12 k-points, 5 steps) to 1.8 min (20 atoms, 108 k-points, 8 steps) on 16 vCPUs (AMD EPYC), summing to 5.2 min.", "r²SCAN+rVV10 single point with band energies, 4 runs (40 atoms, spin-polarised): from 29 s (8 k-points, bands at 12 k-points) to 1.7 min (54 k-points, bands at 48 k-points) on 16 vCPUs (AMD EPYC), summing to 4.4 min.", "r²SCAN+rVV10+SOC single point with band energies (40 atoms, 8 k-points, bands at 12 k-points): 26 min on 16 vCPUs (AMD EPYC).", "Together these used 10 vCPU-hours."]}}